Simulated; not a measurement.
{"material": "ScNi on AlGaN₂(0001)", "family": "contacts to nitride semiconductors", "design": {"semiconductor": "AlGaN2", "face": "(0001)", "contact": "ScNi"}, "name": "ScNi on AlGaN₂(0001)", "semiconductor": "AlGaN2", "semiconductor_face": "(0001)", "contact": "ScNi", "contact_structure": "relaxed from COD 1523178", "contact_space_group": "Pm-3m", "spin": "none, so any magnetic order is left out", "terminating_element": null, "segregated_element": null, "method": "Periodic cells of alternating semiconductor and contact, each with two interfaces and its own orientation of the contact, which takes the strain. The learned potential PET-MAD chose each cell's endings and arrangement. Our DFT code then relaxed all but the semiconductor's middle in r²SCAN (PAW, 480 eV). A barrier joins r²SCAN's Fermi level to the bulk's HSE06 band edges through the electrostatic potential in that middle, with spin–orbit coupling in the valence edge. It is the named face's, and the interface energy is the mean of that face's and the opposite one's. The interface energy is against the bulk semiconductor and the strained contact, whose strain energy is the learned potential's, at the chemical potentials given, which are in the middle of any range that is left free, and against the pure element for any added atoms. That with no reservoir has each cell at the potentials that favour it least, of those that the two crystals allow with the difference between the two mixed elements held as given. A relaxation has settled once its forces are under 0.12 eV/Å and the next step promises under 0.03 eV, or once they are under 0.35 eV/Å and two steps have gained under 0.03 eV.", "check_against_measurements": {"summary": "This method failed its comparison with measurements on such contacts. Against published electron barriers of 13 contacts on GaN and AlN, it was 1.16 eV off (root mean square), though studies of n-type and p-type layers differ by more than that among themselves. Within one study, the difference between two contacts was 1.00 eV off, which is worse than the 0.42 eV of predicting none. AlGaN₂, BN, most compounds and interface energies are unchecked. That comparison came before the search was made to favour stoichiometric faces, and a rerun of most of its cases was still worse than predicting none. The calculated gaps of GaN and AlN are 3.15 and 5.61 eV, against a measured 3.43 (Liu et al., MRS Proceedings) and 6.02 (Physical Review B 82, 075208, 2010). So these values are this method's, and aren't known to be a real contact's.", "properties": {}}, "notes": ["across this face the ordered alloy is a stack of pure planes, and each face is tried with only three of its four endings, so which parent compound's layer the contact meets, and a surplus of up to a plane, needn't be a preference", "on this polar face the barrier is rough, as the potential's slope in the semiconductor's middle is followed in a straight line to the face", "every interface is clean and at 0 K; the search lets the outer 3 to 4 Å of each crystal mix, which for a reactive metal can take up most or all of the contact, as that may be only 11 Å thick", "the search is short and can miss the lowest arrangement, and the barriers have no image lowering or band bending", "the k-mesh is shifted to leave out the zone's centre, so states at a band's very edge aren't sampled; a negative barrier means that the Fermi level lies in the band, and its size is rough", "VASP supplied the band edges' small steps from the k-mesh to the true extrema, and the spin–orbit shift", "the two mixed elements' chemical potentials differ as the energies of formation of AlN and GaN do, or as nearly as the contact allows", "in choosing the cells, any more or less N than a stoichiometric face has was priced at whichever end of the semiconductor's range of chemical potentials favours it least", "AlGaN₂ is an ordered crystal, which stands for the alloy with equal parts", "the search could add or remove outer atoms, so the element that meets the contact needn't be the one that usually ends this face"], "caution": "Some of these results are doubtful; see the notes after them.", "electron_barrier_eV": 0.89, "hole_barrier_eV": 3.29, "hse06_band_gap_eV": 4.18, "interface_energy_J_per_m2": -0.58, "interface_energy_with_no_reservoir_J_per_m2": 0.41, "values_are": "means over the cells", "cells_without_a_result": 0, "barrier_standard_error_eV": 0.27, "barrier_standard_error_is": "from the 0.27 eV by which such a contact's cells usually scatter", "chemical_potentials_against_the_elements_eV": {"Al": -2.6, "Ga": -0.65, "N": -0.65, "Sc": -0.49, "Ni": -0.49}, "cells": [{"contact_face": "(111)", "contact_strains_percent": [-6.5, -6.5], "area_angstrom2": 60.0, "formula": "Al28Ga27N62Ni22Sc28", "electron_barrier_eV": 0.89, "hole_barrier_eV": 3.29, "interface_energy_J_per_m2": -0.58, "rough_electron_barrier_at_the_opposite_face_eV": 1.19, "k_mesh": [4, 4, 1], "largest_force_eV_per_angstrom": 0.046, "relaxation_settled": true, "thickest_mixed_layer_angstrom": 3.3, "contact_atoms": 50, "contact_atoms_over_3.6_angstrom_from_the_semiconductors": 23, "structure_from_the_learned_potential": {"lattice_angstrom": [[-1.573, 8.172, 0.0], [-6.291, -5.448, 0.0], [3.14, 0.481, 35.11]], "species": ["Ni", "Ni", "Ni", "Ni", "Ni", "Sc", "Sc", "Sc", "Ni", "Ni", "Ni", "N", "Sc", "Sc", "Sc", "Sc", "N", "N", "N", "N", "N", "N", "N", "Ga", "Ga", "Sc", "Ga", "Ga", "Ga", "Ga", "N", "N", "N", "N", "N", "N", "N", "Al", "Al", "Al", "Al", "Al", "Al", "Al", "N", "N", "N", "N", "N", "N", "N", "Ga", "Ga", "Ga", "Ga", "Ga", "Ga", "Ga", "N", "N", "N", "N", "N", "N", "N", "Al", "Al", "Al", "Al", "Al", "Al", "Al", "N", "N", "N", "N", "N", "N", "N", "Ga", "Ga", "Ga", "Ga", "Ga", "Ga", "Ga", "N", "N", "N", "N", "N", "N", "N", "Al", "Al", "Al", "Al", "Al", "Al", "Al", "N", "N", "N", "N", "N", "N", "N", "Ga", "Ga", "Ga", "Ga", "Ga", "Ga", "Ga", "Al", "Al", "Al", "N", "N", "N", "N", "N", "N", "Al", "N", "Al", "Al", "Al", "Sc", "Sc", "N", "Sc", "N", "N", "N", "Sc", "N", "Ni", "Ni", "Sc", "Sc", "Sc", "Sc", "Ni", "Ni", "Ni", "Ni", "Sc", "Sc", "Sc", "Sc", "Ni", "Ni", "Ni", "Ni", "Sc", "Sc", "Sc", "Sc", "Ni", "Ni", "Ni", "Ni", "Sc", "Sc", "Sc", "Sc"], "cartesian_positions_angstrom": [[-2.814, -2.756, -16.223], [-7.551, 2.845, -15.747], [-6.812, -1.37, -14.778], [-3.694, 1.455, -14.63], [-6.17, 0.956, -14.764], [-2.135, -0.664, -14.792], [-4.992, -3.193, -14.591], [-2.952, 4.401, -14.038], [-5.349, 2.999, -13.967], [-1.403, 1.898, -13.944], [-4.685, -0.703, -13.948], [-2.947, 6.363, -13.269], [-7.789, 2.283, -12.763], [-4.664, 1.076, -12.144], [-3.003, -1.878, -11.989], [-6.323, -1.793, -12.031], [-3.179, -0.087, -10.731], [-4.7, -2.686, -10.669], [-1.361, 2.866, -10.65], [-6.238, 0.007, -10.725], [-4.728, 2.616, -10.611], [-7.868, 2.693, -10.598], [-3.252, 5.455, -10.462], [-6.22, -3.674, -9.9], [-4.757, 4.414, -9.882], [-2.963, 1.837, -9.909], [-6.314, 1.804, -9.861], [-1.617, 4.636, -9.902], [-1.55, -0.893, -9.83], [-4.708, -0.904, -9.791], [-6.281, -3.636, -7.942], [-4.744, 4.51, -7.925], [-6.297, 1.801, -7.92], [-4.716, -0.904, -7.888], [-1.568, 4.556, -7.94], [-1.584, -0.887, -7.9], [-3.123, 1.819, -7.839], [-3.163, 5.442, -7.346], [-4.717, -2.74, -7.313], [-6.289, -5.445, -7.314], [-6.303, 0.002, -7.304], [-4.714, 2.707, -7.304], [-1.554, 2.738, -7.304], [-3.14, 0.016, -7.272], [-4.72, -2.724, -5.44], [-6.294, 0.002, -5.434], [-3.148, -0.006, -5.41], [-4.725, 2.724, -5.428], [-0.001, 0.002, -5.44], [-1.561, 2.733, -5.429], [-3.15, 5.445, -5.458], [-6.289, -3.631, -4.75], [-1.578, 4.546, -4.754], [-4.723, -0.91, -4.748], [-6.293, 1.818, -4.75], [-1.571, -0.914, -4.754], [-3.143, 1.822, -4.758], [-4.719, 4.54, -4.757], [-6.291, -3.632, -2.798], [-1.573, 4.54, -2.798], [-4.718, -0.908, -2.798], [-6.291, 1.816, -2.798], [-1.573, -0.908, -2.798], [-3.145, 1.816, -2.798], [-4.718, 4.54, -2.798], [-4.718, -2.724, -2.226], [-6.291, 0.0, -2.226], [-3.145, 0.0, -2.226], [-4.718, 2.724, -2.226], [0.0, 0.0, -2.226], [-1.573, 2.724, -2.226], [-3.145, 5.448, -2.226], [-4.718, -2.724, -0.334], [-6.291, 0.0, -0.334], [-3.145, 0.0, -0.334], [-4.718, 2.724, -0.334], [0.0, 0.0, -0.334], [-1.573, 2.724, -0.334], [-3.145, 5.448, -0.334], [-6.291, -3.632, 0.334], [-1.573, 4.54, 0.334], [-4.718, -0.908, 0.334], [-6.291, 1.816, 0.334], [-1.573, -0.908, 0.334], [-3.145, 1.816, 0.334], [-4.718, 4.54, 0.334], [-6.291, -3.632, 2.3], [-1.573, 4.54, 2.3], [-4.718, -0.908, 2.3], [-6.291, 1.816, 2.3], [-1.573, -0.908, 2.3], [-3.145, 1.816, 2.3], [-4.718, 4.54, 2.3], [-4.718, -2.724, 2.872], [-6.291, 0.0, 2.872], [-3.145, 0.0, 2.872], [-4.718, 2.724, 2.872], [0.0, 0.0, 2.872], [-1.573, 2.724, 2.872], [-3.145, 5.448, 2.872], [-4.753, -2.711, 4.828], [-6.276, -0.021, 4.783], [-3.16, -0.033, 4.764], [-4.742, 2.716, 4.902], [-0.024, 0.039, 4.776], [-1.527, 2.731, 4.768], [-3.119, 5.458, 4.759], [-6.306, -3.636, 5.525], [-1.56, 4.535, 5.428], [-4.714, -0.898, 5.492], [-6.404, 1.766, 5.374], [-1.572, -0.899, 5.403], [-3.064, 1.782, 5.294], [-4.709, 4.619, 5.337], [-3.022, 0.133, 7.962], [-4.738, 2.673, 7.187], [-3.133, 5.503, 7.928], [-3.117, 1.862, 7.249], [-6.332, 1.808, 7.395], [-1.568, -0.879, 7.334], [-4.644, -0.93, 7.554], [-4.689, 4.499, 7.355], [-1.538, 4.593, 7.37], [-6.269, 0.023, 8.053], [-6.359, -3.647, 7.634], [-4.67, -2.833, 7.984], [-0.043, -0.118, 8.136], [-1.719, 2.849, 8.046], [-1.772, 5.848, 10.526], [-4.4, -0.969, 9.999], [-6.147, 0.007, 9.912], [-4.255, 3.937, 10.074], [-4.493, -3.019, 9.872], [-2.018, 2.997, 9.926], [-1.836, 7.92, 10.068], [-6.478, -3.626, 10.18], [-3.628, 4.835, 11.821], [-2.98, 1.267, 10.179], [-6.926, 2.746, 11.721], [-5.273, 0.865, 11.815], [-1.818, -0.167, 11.875], [-1.992, 3.321, 12.063], [-4.328, -2.953, 12.227], [-4.521, 3.11, 12.633], [-3.767, -0.817, 13.521], [-0.394, 1.678, 13.288], [-1.378, 6.242, 13.176], [-6.417, 2.619, 14.304], [-3.506, 5.23, 13.98], [-6.202, -1.116, 14.292], [-3.139, 1.584, 14.333], [-4.455, -3.043, 14.836], [-1.335, -0.38, 14.532], [-5.197, 0.922, 15.908], [-2.04, 3.627, 15.708], [-1.613, 6.169, 16.361], [-4.533, 3.579, 16.631], [-0.312, 1.654, 16.147], [-3.432, -1.096, 16.202], [-6.701, 2.653, 17.656], [-3.623, 5.536, 17.981], [-6.105, -1.213, 16.94], [-2.854, 1.457, 16.872], [-1.862, 3.338, 18.528], [-4.86, 0.785, 18.459], [-1.536, -0.054, 18.574], [-4.715, -2.824, 18.736]]}, "structure_relaxed_in_r2scan": {"lattice_angstrom": [[-1.573, 8.172, 0.0], [-6.291, -5.448, 0.0], [3.066, 0.49, 35.149]], "species": ["Ni", "Ni", "Ni", "Ni", "Ni", "Sc", "Sc", "Sc", "Ni", "Ni", "Ni", "N", "Sc", "Sc", "Sc", "Sc", "N", "N", "N", "N", "N", "N", "N", "Ga", "Ga", "Sc", "Ga", "Ga", "Ga", "Ga", "N", "N", "N", "N", "N", "N", "N", "Al", "Al", "Al", "Al", "Al", "Al", "Al", "N", "N", "N", "N", "N", "N", "N", "Ga", "Ga", "Ga", "Ga", "Ga", "Ga", "Ga", "N", "N", "N", "N", "N", "N", "N", "Al", "Al", "Al", "Al", "Al", "Al", "Al", "N", "N", "N", "N", "N", "N", "N", "Ga", "Ga", "Ga", "Ga", "Ga", "Ga", "Ga", "N", "N", "N", "N", "N", "N", "N", "Al", "Al", "Al", "Al", "Al", "Al", "Al", "N", "N", "N", "N", "N", "N", "N", "Ga", "Ga", "Ga", "Ga", "Ga", "Ga", "Ga", "Al", "Al", "Al", "N", "N", "N", "N", "N", "N", "Al", "N", "Al", "Al", "Al", "Sc", "Sc", "N", "Sc", "N", "N", "N", "Sc", "N", "Ni", "Ni", "Sc", "Sc", "Sc", "Sc", "Ni", "Ni", "Ni", "Ni", "Sc", "Sc", "Sc", "Sc", "Ni", "Ni", "Ni", "Ni", "Sc", "Sc", "Sc", "Sc", "Ni", "Ni", "Ni", "Ni", "Sc", "Sc", "Sc", "Sc"], "cartesian_positions_angstrom": [[-2.864, -2.648, -16.206], [-7.574, 2.922, -15.73], [-6.84, -1.275, -14.84], [-3.677, 1.57, -14.698], [-6.153, 1.047, -14.852], [-2.179, -0.566, -14.751], [-5.033, -3.092, -14.625], [-3.002, 4.467, -14.097], [-5.395, 3.078, -13.996], [-1.386, 1.996, -13.989], [-4.734, -0.633, -13.924], [-2.954, 6.424, -13.26], [-7.786, 2.342, -12.781], [-4.623, 1.153, -12.257], [-3.02, -1.883, -12.009], [-6.351, -1.764, -12.07], [-3.178, -0.094, -10.702], [-4.691, -2.681, -10.622], [-1.359, 2.868, -10.62], [-6.246, 0.002, -10.672], [-4.718, 2.615, -10.554], [-7.87, 2.699, -10.58], [-3.246, 5.454, -10.442], [-6.212, -3.665, -9.909], [-4.751, 4.418, -9.88], [-2.963, 1.824, -9.92], [-6.311, 1.799, -9.877], [-1.612, 4.634, -9.896], [-1.555, -0.894, -9.843], [-4.715, -0.896, -9.806], [-6.279, -3.636, -7.919], [-4.743, 4.511, -7.898], [-6.3, 1.801, -7.902], [-4.717, -0.902, -7.872], [-1.569, 4.555, -7.912], [-1.583, -0.89, -7.883], [-3.122, 1.817, -7.827], [-3.163, 5.443, -7.354], [-4.717, -2.737, -7.32], [-6.288, -5.446, -7.321], [-6.302, 0.003, -7.309], [-4.716, 2.705, -7.318], [-1.553, 2.736, -7.313], [-3.141, 0.013, -7.282], [-4.719, -2.724, -5.426], [-6.292, 0.001, -5.42], [-3.147, -0.006, -5.4], [-4.723, 2.72, -5.418], [-0.0, 0.0, -5.426], [-1.56, 2.731, -5.418], [-3.149, 5.445, -5.444], [-6.288, -3.633, -4.758], [-1.577, 4.544, -4.762], [-4.722, -0.911, -4.756], [-6.292, 1.817, -4.758], [-1.57, -0.916, -4.762], [-3.142, 1.82, -4.767], [-4.718, 4.538, -4.766], [-6.291, -3.632, -2.798], [-1.573, 4.54, -2.798], [-4.718, -0.908, -2.798], [-6.291, 1.816, -2.798], [-1.573, -0.908, -2.798], [-3.145, 1.816, -2.798], [-4.718, 4.54, -2.798], [-4.718, -2.724, -2.226], [-6.291, 0.0, -2.226], [-3.145, 0.0, -2.226], [-4.718, 2.724, -2.226], [0.0, 0.0, -2.226], [-1.573, 2.724, -2.226], [-3.145, 5.448, -2.226], [-4.718, -2.724, -0.334], [-6.291, 0.0, -0.334], [-3.145, 0.0, -0.334], [-4.718, 2.724, -0.334], [0.0, 0.0, -0.334], [-1.573, 2.724, -0.334], [-3.145, 5.448, -0.334], [-6.291, -3.632, 0.334], [-1.573, 4.54, 0.334], [-4.718, -0.908, 0.334], [-6.291, 1.816, 0.334], [-1.573, -0.908, 0.334], [-3.145, 1.816, 0.334], [-4.718, 4.54, 0.334], [-6.291, -3.632, 2.3], [-1.573, 4.54, 2.3], [-4.718, -0.908, 2.3], [-6.291, 1.816, 2.3], [-1.573, -0.908, 2.3], [-3.145, 1.816, 2.3], [-4.718, 4.54, 2.3], [-4.718, -2.724, 2.872], [-6.291, 0.0, 2.872], [-3.145, 0.0, 2.872], [-4.718, 2.724, 2.872], [0.0, 0.0, 2.872], [-1.573, 2.724, 2.872], [-3.145, 5.448, 2.872], [-4.729, -2.739, 4.835], [-6.263, 0.001, 4.773], [-3.158, -0.018, 4.75], [-4.74, 2.723, 4.742], [0.002, 0.025, 4.77], [-1.541, 2.731, 4.75], [-3.155, 5.443, 4.761], [-6.319, -3.639, 5.517], [-1.561, 4.553, 5.4], [-4.704, -0.915, 5.479], [-6.308, 1.819, 5.437], [-1.566, -0.899, 5.396], [-3.14, 1.826, 5.316], [-4.706, 4.507, 5.452], [-3.022, 0.144, 7.922], [-4.704, 2.504, 7.973], [-3.155, 5.517, 7.931], [-3.118, 1.858, 7.202], [-6.34, 1.796, 7.387], [-1.567, -0.873, 7.319], [-4.657, -0.936, 7.523], [-4.695, 4.426, 7.442], [-1.571, 4.603, 7.324], [-6.315, 0.005, 8.004], [-6.375, -3.628, 7.624], [-4.677, -2.835, 7.997], [-0.041, -0.106, 8.132], [-1.752, 2.876, 8.002], [-1.79, 5.857, 10.51], [-4.47, -0.865, 9.955], [-6.223, 0.001, 9.855], [-4.308, 4.19, 10.104], [-4.576, -2.907, 9.896], [-2.06, 3.15, 9.9], [-1.868, 7.95, 10.054], [-6.575, -3.556, 10.155], [-3.647, 5.036, 11.887], [-3.219, 1.552, 9.969], [-6.974, 2.832, 11.621], [-5.245, 1.139, 11.586], [-1.848, -0.139, 11.785], [-2.114, 3.346, 12.008], [-4.384, -2.829, 12.245], [-4.566, 3.306, 12.724], [-3.828, -0.667, 13.446], [-0.426, 1.738, 13.195], [-1.422, 6.315, 13.061], [-6.462, 2.617, 14.24], [-3.485, 5.31, 14.024], [-6.273, -1.037, 14.239], [-3.157, 1.67, 14.336], [-4.513, -3.002, 14.775], [-1.381, -0.319, 14.499], [-5.198, 0.956, 15.937], [-2.048, 3.686, 15.894], [-1.599, 6.285, 16.446], [-4.646, 3.632, 16.621], [-0.337, 1.669, 16.087], [-3.471, -1.037, 16.137], [-6.759, 2.789, 17.791], [-3.683, 5.588, 17.982], [-6.145, -1.158, 16.919], [-2.923, 1.554, 16.882], [-1.93, 3.445, 18.544], [-4.957, 0.87, 18.467], [-1.63, 0.06, 18.578], [-4.801, -2.731, 18.707]]}}], "notes_on_the_results": {"notes": ["in cell 1 one or more of the contact's atoms have at least four N neighbours, as in their nitride, which the mixed layer's thickness can miss; the barrier is that of this reacted interface", "in cell 1 the two interfaces together hold much more N than the semiconductor's formula gives, as the search could add and remove atoms; a real contact with less N to draw on could have another barrier", "in its cell the two crystals have mixed, so the interface isn't abrupt: the barrier there is that of the mixed layer found, and not of the contact's own crystal and face, and the interface energy includes the heat of that reaction, as far as this thin cell and short search let it go", "the search could add or remove atoms at the chemical potentials given, as if from a reservoir, and the interface energy includes what that gained; had the two crystals been their only source, with pure elements left over or the alloy's proportions shifted, the same cells would give 0.41 J/m², or less if those elements reacted in turn"]}, "run_times": ["structure search with the learned potential PET-MAD, 2 runs (167 to 169 atoms): 600 to 853 s each on 16 vCPUs (AMD EPYC, Intel Xeon).", "r²SCAN relaxation in our DFT code (167 atoms): 389 s on 16 vCPUs (AMD EPYC).", "r²SCAN single point in our DFT code (167 atoms): 780 s on 16 vCPUs (AMD EPYC)."]}